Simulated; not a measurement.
{"formula": "CsBa2PaS5", "space_group": "Immm", "property": "spin–orbit splittings at the band edges", "method": {"name": "r²SCAN with spin–orbit coupling", "program": "dft", "known_error": "In our tests on 11 semiconductors with no atom heavier than tellurium, r²SCAN's split-off energies were typically 5% under the measured ones (in Carrier and Wei, arXiv:cond-mat/0403409), while its gaps are usually too narrow, and its spin splittings have had only one test against measurement (Sakano et al., arXiv:1205.3005)."}, "notes": ["The bands, and so the gap, were made self-consistent with spin–orbit coupling, with no atom moved.", "The crystal has an inversion, which with time reversal keeps every level twofold, so no band's spins are split.", "Coordinates of k are in the reciprocal axes of the conventional cell.", "The remaining notes are on the crystal's structure and ground state.", "Few compounds of Pa have been made, so a missing competing phase is likelier than usual.", "The gap in r²SCAN+rVV10 is typically 20 to 30% too narrow, by our tests.", "With spin–orbit coupling a gap in r²SCAN+rVV10 is usually too narrow, so it needn't be nearer the real one than the gap without."], "values": {"r²SCAN_gap_without_the_coupling_eV": 1.86, "r²SCAN_gap_with_the_coupling_eV": 1.68, "valence_top_at": "near k = (0.14, 0, 0.97)", "conduction_bottom_at": "zone-boundary point k = (0.5, 0, 0.5)", "valence_spin_splitting_meV": 0, "valence_spin_splitting_coefficient_α_eV_Å": 0, "conduction_spin_splitting_meV": 0, "conduction_spin_splitting_coefficient_α_eV_Å": 0}, "structure": {"cell": {"a": 5.199, "b": 7.716, "c": 14.744}, "sites": [["Cs", "2a", 0, 0, 0], ["Ba", "4j", 0.5, 0, 0.2864], ["Pa", "2c", 0.5, 0.5, 0], ["S", "2d", 0.5, 0, 0.5], ["S", "8l", 0, 0.2288, 0.3674]], "relaxed_in": "r²SCAN+rVV10", "starting_structure": "a calculated one from the Alexandria database"}, "ground_state": {"method": "r²SCAN+rVV10", "program": "dft", "energy_above_hull_meV_per_atom": 1, "magnetic_order": "none"}, "notes_on_the_results": {"notes": ["Without the coupling, neither edge is a threefold level that lies clear of the other bands, so no split-off energy is given."]}, "run_times": {"this_property": ["r²SCAN single point, 2 runs (9 atoms): 9 s (45 k-points) and 16 s (135 k-points) on 4 vCPUs (Intel Xeon).", "r²SCAN single point with band energies, 2 runs (9 atoms, 45 k-points): 16 s (bands at 19 k-points) and 17 s (bands at 44 k-points) on 4 vCPUs (Intel Xeon).", "r²SCAN+SOC single point with band energies (9 atoms, 45 k-points, with a search for the band edges over many further k-points): 13 s on 16 vCPUs (AMD EPYC).", "Together these used 7.3 vCPU-minutes."]}}